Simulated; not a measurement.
{"formula": "HfS2", "space_group": "P2_1/m", "property": "surface energy and band edges", "of": {"face": "(1 0 1)", "termination": "S, with S at 0.59 Å and Hf at 0.86 Å beneath it as cut"}, "method": {"name": "r²SCAN on a slab, with HSE06 for the band edges that are marked so", "program": "dft", "known_error": "In our tests on ten faces, ionisation energies were on average 0.4 eV off in HSE06 and 0.8 in r²SCAN, and up to 1.1 and 1.7 too low (MgO), and seven faces' affinities 0.3 and 0.4 eV off on average, and up to 0.9 and 1.2; the surface energy is untested."}, "notes": ["The cut breaks 11.1 Hf–S (2.54 to 2.82 Å) bonds per nm², for the two new faces together.", "The slab is bare and stoichiometric. A learned potential (PET-OMat) chose its cut and starting positions, from which r²SCAN relaxed it, with its middle held. A reconstruction may have been missed.", "The values leave out spin–orbit coupling.", "The remaining notes are on the crystal's structure and ground state.", "The gap in r²SCAN is typically 20 to 30% too narrow, by our tests."], "caution": "Some of these results are doubtful; see the notes after them.", "values": {"surface_energy_J_per_m2": 0.27, "ionisation_energy_eV": 6.67, "electron_affinity_eV": 5.2, "ionisation_energy_hse06_eV": 6.99, "electron_affinity_hse06_eV": 5.03, "gap_at_face_eV": 1.46, "tensile_surface_stress_averaged_over_directions_N_per_m": 1.3, "outer_atoms_move_out_from_slab_middle_A": {"S": -0.01}}, "structure": {"cell": {"a": 5.064, "b": 3.813, "c": 6.559, "beta": 107.84}, "sites": [["Hf", "2e", 0.1412, 0.25, 0.274], ["S", "2e", 0.7253, 0.25, 0.4321], ["S", "2e", 0.7335, 0.25, 0.9334]], "relaxed_in": "r²SCAN", "starting_structure": "a calculated one from the Alexandria database", "slab": {"atoms": 42, "thickness_A": 23.5, "surface_cell": {"a": 3.81, "b": 9.43, "gamma": 90.0}}}, "ground_state": {"method": "r²SCAN", "program": "dft", "energy_above_hull_meV_per_atom": 80, "magnetic_order": "none"}, "notes_on_the_results": {"notes": ["Relaxing moves S atoms by up to 1.0 Å, so the values are of a face that has rearranged, and may no longer end as it was cut.", "The remaining notes are on the crystal's structure and ground state.", "The crystal lies 80 meV per atom above another structure of this formula, one from the Materials Project in space group P-3m1."]}, "run_times": {"this_property": ["The learned potential PET-OMat, first guess at the structure, which DFT may not use (6 atoms): 9 s on 4 vCPUs (AMD EPYC).", "The learned potential PET-OMat, screening and relaxations of candidate slabs, 3 runs (at most 128 atoms): from 39 s (1 face) to 2.0 min (14 faces) on 16 vCPUs (AMD EPYC), summing to 3.6 min.", "r²SCAN relaxation in a fixed cell, 6 runs (cell with vacuum): from 9 s (18 atoms, 15 k-points, 4 steps) to 30 s (42 atoms, 10 k-points, 6 steps) on 16 vCPUs (AMD EPYC), summing to 1.7 min.", "r²SCAN single point, 9 runs: from 6 s (6 atoms, 96 k-points) to 39 s (24 atoms, 24 k-points, cell with vacuum) on 4 vCPUs, summing to 2.9 min.", "r²SCAN single point, 3 runs (cell with vacuum): from 14 s (30 atoms, 24 k-points) to 30 s (42 atoms, 18 k-points) on 16 vCPUs (AMD EPYC), summing to 61 s.", "r²SCAN single point with band energies, 3 runs (cell with vacuum): from 23 s (24 atoms, 24 k-points, bands at 33 k-points) to 57 s (42 atoms, 18 k-points, bands at 21 k-points) on 16 vCPUs (AMD EPYC), summing to 1.8 min.", "r²SCAN single point with band energies, 2 runs (6 atoms, bands at 1 k-point): 10 s (64 k-points) and 11 s (120 k-points) on 4 vCPUs (Intel Xeon).", "HSE06 single point with band energies (6 atoms, 120 k-points, bands at 7 k-points): 20 s on 16 vCPUs (AMD EPYC).", "HSE06 single point, 3 runs (cell with vacuum): from 23 s (18 atoms, 12 k-points) to 74 s (30 atoms, 8 k-points) on 16 vCPUs (AMD EPYC), summing to 2.1 min.", "Together these used 3.1 vCPU-hours.", "These runs were for 3 cuts of its faces together."]}}